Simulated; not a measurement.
{"formula": "Fe3Co", "space_group": "Cmmm", "property": "magnetic moments under pressure", "method": {"name": "r²SCAN, from cells of slightly less and more volume with the shape and atoms relaxed, at 0 K", "program": "dft", "known_error": "In our tests of r²SCAN on three strongly magnetic metals, the net moment's fall with pressure was within 12% of the measured one in two of them, but three times too small in YFe₂, and in 29 crystals whose d ln m/d ln V was 1 or more, another meta-GGA found no magnetic order in half, and typically differed by a factor of two in the rest."}, "notes": ["The remaining notes are on the crystal's structure and ground state.", "r²SCAN puts the magnetic metals Cr, Fe and Co too low in energy beside many of their compounds, so one that has been made can seem unstable, most of all where that element is among its competing phases.", "r²SCAN can give a metal moments that are too large, or that the real one lacks, and can choose the wrong order."], "values": {"log_moment_slope_with_log_volume": 0.44, "hydrostatic_bulk_modulus_GPa": 196}, "structure": {"cell": {"a": 5.706, "b": 11.34, "c": 2.835}, "sites": [["Fe", "4e", 0.25, 0.25, 0], ["Fe", "4g", 0.2448, 0, 0], ["Fe", "4j", 0, 0.3758, 0.5], ["Co", "4j", 0, 0.1258, 0.5]], "relaxed_in": "r²SCAN", "starting_structure": "a calculated one from the Alexandria database"}, "ground_state": {"method": "r²SCAN", "program": "dft", "energy_above_hull_meV_per_atom": 4, "magnetic_order": "ferromagnetic"}, "notes_on_the_results": {"notes": ["With 2% less and more volume (steps of 0.02 in ln V), and the shape and atoms relaxed, in the same magnetic order, the pressure changes by +4.21 and −3.64 GPa, which is a bulk modulus of 196 GPa. Each 1% of volume changes a by 0.36%, b by 0.32% and c by 0.32%.", "The integral of the spin density's size, which is 2.76 μB per atom, changes by −0.79% when squeezed and by +0.97% when stretched, so d ln m/d ln V is 0.44. The net moment changes by −0.045 and +0.072 μB per formula unit."]}, "run_times": {"this_property": ["r²SCAN relaxation in a fixed cell, 8 runs (8 atoms, 864 k-points, spin-polarised): from 15 s (1 step) to 32 s (3 steps) on 16 vCPUs (AMD EPYC), summing to 3.0 min."]}}